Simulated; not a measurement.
{"formula": "Mg4NbPd5", "space_group": "P4/mmm", "property": "electric field gradients and quadrupole couplings", "method": {"name": "r²SCAN", "program": "dft", "known_error": "In our tests on 74 crystals, 83 quadrupole couplings of various elements lay typically 10% from the measured ones, and within 25% four times in five, though small ones can be far off."}, "caution": "Some of these results are doubtful; see the notes after them.", "structure": {"cell": {"a": 2.974, "c": 17.773}, "sites": [["Mg", "2g", 0, 0, 0.206], ["Mg", "2g", 0, 0, 0.4022], ["Nb", "1a", 0, 0, 0], ["Pd", "1d", 0.5, 0.5, 0.5], ["Pd", "2h", 0.5, 0.5, 0.1064], ["Pd", "2h", 0.5, 0.5, 0.3042]], "relaxed_in": "r²SCAN", "starting_structure": "a calculated one from the Alexandria database"}, "values": {"sites": null}, "ground_state": {"method": "r²SCAN", "program": "dft", "energy_above_hull_meV_per_atom": 27, "magnetic_order": "none"}, "notes_on_the_results": {"notes": ["The gradients are for atoms at rest. Vzz is the tensor's principal value of largest size, in 10²¹ V/m², and η its asymmetry. C_Q is the size of eQVzz/h, for ⁹³Nb, which has spin 9/2 and Q = −320 mb (Stone, IAEA, INDC(NDS)-0833, 2021). A site's number counts its element's sites in the structure's order. None is given as a value, since a gradient at Nb didn't settle.", "The gradient at Nb didn't settle, since its Vzz of about +0.02 changes by 0.16 on a coarser mesh of k-points.", "Vzz at other sites: Mg1 −0.32, Mg2 −0.48, Pd1 +5.40, Pd2 +1.67, Pd3 +4.60.", "At another element's site that isn't called unsure, a coarser mesh of k-points may change the gradient by up to a quarter, or by 0.04 × 10²¹ V/m² where it is small."]}, "run_times": {"this_property": ["r²SCAN single point with electric field gradients, 2 runs (10 atoms): 13 s (1,350 k-points) and 21 s (2,646 k-points) on 16 vCPUs (AMD EPYC)."]}}